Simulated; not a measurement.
{"material": "amorphous Ge₂₄Se₅₆S₂₀", "family": "selector and phase-change alloys", "design": {"base": "Se", "second": "Ge", "second_percent": 24, "third": "S", "third_percent": 20, "fourth": null, "fourth_percent": 0}, "nominal_atomic_percent": {"Ge": 24.0, "S": 20.0, "Se": 56.0}, "method": "One cell of this glass, which learned potentials quenched from the melt and DFT then relaxed. One cell's values scatter about the glass's. The melts were cooled under a load, which was chosen to bring six trial glasses near their measured densities. So fast a quench leaves more disorder than a real glass has, and the composition may really crystallise or unmix. VASP then calculated the cells in r²SCAN+rVV10 at one k-point, without spin. A cell counts as relaxed if no force is over 0.15 eV/Å. A learned potential proposes how the ions follow a strain or a field, and directions in which it slides are pinned. That can leave one cell's modulus a fifth too high. The moduli are Voigt's averages, an upper bound. Neighbours are counted within 0.4 Å of the sum of their covalent radii but not across four-membered rings, and their means are over the atoms. The mean bond length averages each kind of bond's median. The formation energy is from the elements' crystals and molecules, whose runs had their own cutoff and k-meshes, with no correction. The electrons' responses are plain r²SCAN's. The spectrum is of independent electrons on a finer mesh, with the empty bands raised by HSE06's shift. Tauc's line is fitted where α is 100,000 to 400,000 per cm. The index is at 1550 nm, from that spectrum alone. The index leaves out the defects' absorption, below the Tauc gap or under 0.25 eV in r²SCAN. A nearly gapless cell's index can be a fifth from the others'.", "check_against_measurements": {"summary": "Against measurements on chalcogenide films and glasses, this method's mean error, and its root-mean-square error in a change, were: density 3% low and 4% (32 cases, and 1 with no value); Young's modulus 14% low and 20% (32 cases); index 7% high and 11% (18 cases); dielectric constant κ 4% high and 24% (8 cases, and 2 with no value); Tauc gap 22% low and 29% (27 cases). Over amorphous materials of all sorts, they were 1% high and 2% for 50 bond lengths, and 1% high and 13% for 53 coordination numbers. Between like materials the Tauc gap did no better than predicting no change. There were too few cases to judge dielectric constant κ. No formation energy or thermal conductivity was compared.", "properties": {"density": {"bar": "met", "least_change_taken_as_resolved": "10%"}, "Young's modulus": {"bar": "missed, with an error in a change of 20%, against a bar of 13% and 44% for predicting no change", "least_change_taken_as_resolved": "22%"}, "refractive index": {"bar": "missed, with an error in a change of 11%, against a bar of 3.5% and 22% for predicting no change", "least_change_taken_as_resolved": "13%"}, "mean bond length": {"bar": "missed, with an error in a change of 2.7% among films, against a bar of 2% and 22% for predicting no change", "least_change_taken_as_resolved": "4%"}, "mean coordination number": {"bar": "missed, with an error in a change of 13% (15% among films), against a bar of 10% and 69% for predicting no change", "least_change_taken_as_resolved": "17%"}}, "failed": {"Tauc gap, between like materials": "an error in a change of 29%, against a bar of 9% and 24% for predicting no change"}}, "atoms_in_the_cell": {"Ge": 24, "S": 20, "Se": 56}, "density_g_per_cm3": 3.6, "youngs_modulus_gpa": 11.635, "mean_coordination": 2.5, "mean_bond_length_angstrom": 2.326, "formation_energy_ev_per_atom": -0.14, "static_dielectric_constant": 7.197, "refractive_index": 2.297, "tauc_gap_ev": 1.848, "bulk_modulus_gpa": 7.827, "shear_modulus_gpa": 4.645, "electronic_dielectric_constant": 5.217, "hse06_gap_between_levels_at_gamma_ev": 1.737, "failures": [], "structure_from_the_learned_potential": {"cubic_cell_side_angstrom": 14.436, "positions_angstrom": {"Ge": [[14.388, 4.807, 1.733], [13.818, 12.382, 12.409], [6.726, 4.155, 4.019], [4.968, 6.922, 4.776], [8.235, 1.379, 2.612], [9.042, 2.54, 10.963], [5.359, 6.206, 13.747], [6.194, 11.575, 9.547], [5.781, 0.839, 5.058], [2.191, 9.583, 6.462], [12.421, 6.759, 13.899], [1.958, 1.144, 8.369], [12.667, 7.099, 10.892], [0.056, 1.285, 11.375], [12.514, 10.314, 0.399], [2.356, 13.176, 10.88], [13.682, 7.642, 8.092], [2.486, 13.545, 5.156], [9.371, 11.741, 0.167], [2.299, 4.545, 14.324], [0.485, 11.33, 4.528], [6.995, 14.304, 8.231], [9.007, 0.711, 14.203], [6.905, 5.108, 11.445]], "S": [[14.148, 7.264, 12.565], [7.28, 4.76, 6.112], [1.238, 3.05, 1.205], [13.953, 5.118, 3.878], [7.879, 0.283, 4.543], [0.276, 10.588, 0.746], [12.429, 8.861, 9.517], [12.709, 11.22, 4.498], [14.321, 0.973, 9.145], [6.027, 6.009, 3.042], [1.463, 9.339, 4.361], [11.282, 11.886, 1.377], [3.244, 13.85, 8.919], [9.167, 13.286, 12.992], [6.16, 11.124, 1.105], [1.423, 12.891, 3.284], [5.684, 5.924, 6.693], [2.836, 3.171, 8.811], [7.848, 11.938, 1.845], [0.58, 12.452, 14.334]], "Se": [[9.864, 4.311, 9.589], [6.846, 1.138, 0.702], [14.154, 3.539, 12.043], [11.729, 4.699, 3.783], [2.612, 4.194, 5.347], [4.585, 4.194, 0.276], [13.25, 0.376, 3.849], [1.944, 4.295, 11.977], [12.524, 10.156, 6.403], [8.151, 5.948, 9.631], [10.244, 0.508, 1.783], [5.034, 2.529, 3.591], [8.747, 3.662, 2.97], [2.639, 6.45, 4.71], [10.046, 0.628, 9.994], [1.631, 1.155, 5.962], [9.036, 9.644, 13.539], [6.579, 12.166, 7.273], [13.466, 5.577, 9.233], [4.518, 9.477, 6.759], [4.695, 13.261, 4.43], [12.713, 0.05, 12.34], [6.678, 2.749, 11.161], [1.523, 8.309, 8.314], [6.542, 13.72, 10.494], [4.797, 6.183, 11.423], [6.385, 8.903, 1.66], [10.759, 6.665, 12.213], [5.518, 1.503, 7.286], [9.161, 0.788, 7.85], [2.147, 0.622, 12.27], [13.378, 1.414, 1.871], [8.479, 9.74, 7.268], [1.502, 4.279, 7.449], [9.354, 10.25, 11.282], [4.041, 10.584, 9.887], [11.387, 1.003, 5.202], [5.277, 9.248, 4.473], [12.905, 7.843, 5.886], [4.531, 8.18, 0.389], [8.84, 10.85, 5.103], [12.098, 8.191, 1.322], [0.455, 11.869, 10.382], [7.677, 5.817, 13.605], [11.364, 4.595, 6.051], [12.327, 2.519, 6.695], [12.285, 10.599, 12.507], [12.332, 4.65, 0.556], [8.677, 7.235, 4.855], [7.264, 9.632, 10.432], [3.834, 11.682, 11.969], [10.029, 2.578, 13.124], [1.367, 11.951, 6.726], [9.747, 9.07, 3.853], [1.387, 6.51, 0.917], [9.604, 7.741, 6.953]]}}, "structure_relaxed_by_dft": {"cubic_cell_side_angstrom": 14.643, "positions_angstrom": {"Ge": [[13.864, 4.099, 1.725], [14.078, 12.608, 12.497], [6.679, 3.937, 4.339], [5.026, 6.941, 4.677], [8.235, 1.14, 2.95], [9.271, 2.433, 11.511], [5.227, 5.957, 14.148], [6.387, 11.818, 9.576], [5.754, 0.572, 5.263], [2.36, 9.834, 6.404], [12.935, 7.143, 13.923], [2.026, 1.151, 8.379], [13.09, 7.636, 10.966], [0.117, 1.252, 11.328], [12.718, 10.576, 0.333], [2.449, 13.362, 10.861], [13.974, 8.101, 8.128], [2.375, 13.73, 5.317], [9.382, 11.817, 0.223], [2.207, 4.482, 14.536], [0.401, 11.533, 4.555], [7.245, 14.587, 8.416], [9.092, 0.554, 0.046], [7.065, 5.059, 11.925]], "S": [[0.01, 7.65, 12.581], [7.094, 4.792, 6.372], [1.081, 3.011, 1.135], [14.085, 5.664, 3.332], [7.756, 14.425, 4.665], [0.242, 10.998, 0.742], [12.963, 9.441, 9.638], [12.82, 11.46, 4.496], [14.576, 0.914, 9.104], [5.989, 5.65, 3.109], [1.413, 9.552, 4.374], [11.316, 11.909, 1.422], [3.281, 14.01, 8.858], [9.206, 13.439, 13.323], [6.294, 10.792, 1.116], [1.293, 13.226, 3.412], [5.6, 6.146, 6.727], [2.959, 3.166, 8.858], [7.795, 11.948, 1.853], [0.513, 12.825, 14.481]], "Se": [[10.235, 4.321, 10.415], [6.952, 1.152, 0.956], [14.345, 3.497, 11.941], [11.936, 5.754, 3.795], [2.533, 4.351, 5.366], [4.447, 3.837, 0.221], [13.37, 0.962, 3.546], [1.893, 4.249, 12.148], [12.498, 10.58, 6.472], [8.425, 5.816, 10.147], [10.143, 0.035, 2.124], [5.039, 2.269, 3.795], [8.863, 3.284, 3.736], [2.658, 6.558, 4.632], [10.223, 0.611, 10.293], [1.72, 1.238, 5.99], [9.151, 9.767, 13.697], [7.182, 12.428, 7.41], [13.605, 6.045, 9.265], [4.633, 9.79, 6.624], [4.598, 13.19, 4.879], [12.981, 0.062, 12.354], [6.919, 2.673, 11.646], [1.678, 8.46, 8.182], [6.614, 13.941, 10.614], [4.934, 6.075, 11.756], [6.66, 8.726, 1.83], [11.195, 7.289, 12.317], [5.709, 1.479, 7.417], [9.268, 1.178, 8.243], [2.233, 0.645, 12.209], [12.245, 2.417, 2.087], [8.668, 9.686, 7.262], [1.679, 4.435, 7.616], [9.43, 10.42, 11.455], [4.203, 10.825, 9.69], [12.166, 1.243, 5.521], [5.529, 9.185, 4.086], [12.831, 8.261, 6.074], [4.151, 7.621, 0.83], [8.977, 10.615, 5.002], [12.58, 8.404, 1.234], [0.543, 12.002, 10.504], [7.597, 5.751, 14.162], [11.85, 5.025, 6.091], [13.213, 3.187, 6.367], [12.462, 10.888, 12.655], [12.564, 4.912, 14.541], [8.786, 7.076, 4.788], [7.31, 9.886, 10.61], [3.984, 11.843, 11.843], [10.243, 2.384, 13.688], [1.2, 12.113, 6.779], [10.096, 8.892, 3.969], [1.858, 6.719, 0.562], [9.443, 7.51, 7.006]]}}, "run_times": ["melt and quench on a learned NEP in LAMMPS, and an anneal on PET-MAD-S 1.6, 6 runs (100 atoms): 735 to 1,158 s each on 4 vCPUs (AMD EPYC, Intel Xeon).", "r²SCAN+rVV10 relaxation in VASP, 6 runs (100 atoms): 412 to 1,445 s each on 16 vCPUs (AMD EPYC).", "r²SCAN response to a field in VASP, 4 runs (100 atoms): 1,156 to 3,395 s each on 16 vCPUs (AMD EPYC, Intel Xeon).", "r²SCAN+rVV10 force constants in VASP, 4 runs (100 atoms): 768 to 1,332 s each on 16 vCPUs (AMD EPYC).", "r²SCAN+rVV10 elastic constants in VASP, 6 runs (100 atoms): 1,032 to 1,467 s each on 16 vCPUs (AMD EPYC, Intel Xeon).", "HSE06 levels in VASP, 4 runs (100 atoms): 201 to 232 s each on 16 vCPUs (AMD EPYC).", "r²SCAN optical spectrum in VASP, 4 runs (100 atoms): 558 to 859 s each on 16 vCPUs (AMD EPYC, Intel Xeon)."]}